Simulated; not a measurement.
{"formula": "YAlO3", "space_group": "Pnma", "property": "the electronic and static permittivities, Born charges and optical vibrations at Γ", "method": {"name": "the dielectric response, starting from the crystal as relaxed in revPBE", "program": "our DFT code", "run_in": "revPBE", "as_run": ["Our DFT code calculated the response to a field and the vibrations at Γ by perturbation theory in revPBE, for the relaxed crystal."], "by_quantity": ["birefringence: revPBE, of the electrons alone, at long wavelengths; in size", "refractive index: revPBE, of the electrons alone, at long wavelengths"], "in_general": "Perturbation theory gives the electronic permittivity and, except in most magnets, the Born charges. Where it can't take the ground state's functional, another stands in. Harmonic vibrations give the ions' part. Against measurements, r²SCAN's electronic permittivity was typically 5% off (HSE06's 2%), at worst 31% high or 66% low, and the top frequency 3%. Across 120 crystals, r²SCAN's static permittivity was typically 4% off below 20, and 21% above. Our DFT code gives the electrons' response and force constants. A repeat uses VASP. Our own scripts take slopes where runs give only forces or Berry phases, impose symmetry and sum rules, find the modes, and apply Gonze and Lee's formulas."}, "notes": ["Our DFT code calculated the response to a field and the vibrations at Γ by perturbation theory in revPBE, for the relaxed crystal."], "values": {"electronic_permittivity": 4.11, "static_permittivity": 19.2, "refractive_index": 2.027, "birefringence": 0.035, "lowest_optical_vibration_at_Γ_in_cm⁻¹": 119, "highest_vibration_at_Γ_without_the_longitudinal_shift_in_cm⁻¹": 680, "highest_vibration_at_Γ_with_the_longitudinal_shift_in_cm⁻¹": 705}, "structure": {"cell": {"a": 5.419, "b": 7.488, "c": 5.242}, "sites": [["Y", "4c", 0.0561, 0.25, 0.4863], ["Al", "4a", 0, 0, 0], ["O", "4c", 0.4746, 0.25, 0.5893], ["O", "8d", 0.2046, 0.547, 0.7047]], "relaxed_in": "revPBE", "starting_structure": "a calculated one from the Materials Project"}, "notes_on_the_results": {"notes": ["Electronic permittivity ε∞, with the ions held: 4.12 along a, 4.03 along b and 4.18 along c, with a mean of 4.11. Well below the gap and above the vibrations, the mean gives a refractive index of 2.027, and the birefringence is 0.035.", "Born charges in e, as means over directions: Y +3.88, Al +2.99, O1 −2.30 (principal values −2.58, −2.37 and −1.95), O2 −2.29 (principal values −2.48, −2.29 and −2.09).", "Static permittivity, with the ions free and the cell held: 18.2 along a, 19.3 along b and 20.3 along c, with a mean of 19.2. Of the 15.1 that the ions add to the mean, 3.31 comes from the vibration at 214 cm⁻¹ (kinetic energy 47% O, 41% Y and 12% Al), 3.30 from that at 201 cm⁻¹ (56% O and 35% Y) and 2.50 from that at 236 cm⁻¹ (45% Y, 40% O and 15% Al). The lowest vibration that adds 0.1 or more is at 150 cm⁻¹ (83% Y and 13% Al), and adds 0.17. The polar vibrations' mean frequency, weighted by what each adds and taken over inverse squares, is 246 cm⁻¹.", "Optical vibrations at Γ, without the longitudinal shift, run from 119 to 680 cm⁻¹, and number 57. The lowest one's kinetic energy is 88% Y, and the highest one's 100% O. With the field that a long polar wave brings, the highest frequency in any direction is 705 cm⁻¹, and that vibration's kinetic energy is 63% O and 32% Al."]}, "run_times": {"this_calculation": ["Our DFT code, revPBE DFPT Γ-point phonons, permittivity and Born charges with their ground state (20 atoms, 54 k-points, 54-point k-mesh for the density and further k-points of its own for the field's response): 29 s on 16 vCPUs (AMD EPYC)."]}}